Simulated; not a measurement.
{"material": "amorphous SiO₂/largely crystalline HfO₂ with an oxide layer of 50% Ho and 50% Tl", "family": "dipole layers between amorphous silica and largely crystalline hafnia", "design": {"dopant": "Ho", "codopant": "Tl", "share": 50}, "added_cations_1e14_per_cm2": {"Ho": 3.63, "Tl": 3.63}, "method": "Learned potentials made this structure. NEP89 quenched the two films, and PET-MAD relaxed them, and then, with every mass set to 25 u, melted the middle of the stack at 5000 K, held it at 3200 K for 4.5 ps, cooled it to 1400 K in 9 ps and then to 100 K, and relaxed it. r²SCAN in our DFT code at 500 eV (PAW, Γ point, dipole correction) then relaxed it for up to 12 steps, towards 0.12 eV/Å. Atoms tagged 0 stayed where the potentials put them, and those tagged 2 moved as one body. The undoped stacks' and crystalline oxides' values were calculated beforehand in our DFT code, with the same PAW files. A threshold shift is the vacuum step of a blank, which is the same stack with a layer of HfO₂, less this stack's. The learned potential is poor for open 4f shells, so it melted Y in place of Ho, and only the DFT relaxation tells the two apart. There Ho is trivalent, with its 4f electrons held in the core, so their levels are left out of the gap.", "check_against_measurements": "This method missed its check: for six elements, differences between mean shifts were 0.32 V off, where 0.25 was allowed and predicting no change gives 0.44. That supports a large change's direction, and not its size. The other quantities are unchecked. No measured shift was compared for Ho. No measured shift was compared for Tl.", "limits": "There is no silicon channel, gate metal or fixed charge, and the layer was put at the interface by hand. The potentials have no explicit long-range electrostatics. PET-MAD's energies favour large dipoles more than r²SCAN's do, so it probably exaggerates differences between layers. The slab's free faces can set its gap. The melt's height is fixed by an assumed volume for each oxide, which the added thickness mostly repeats.", "note": "This is one small glass. Its step scatters from glass to glass by 0.6 to 1.2 V, depending on the layer, so only the mean of many is a prediction. A state's shares are as our DFT code divides it among the atoms, and another division would give other shares.", "caution": "Some of these results are doubtful; see the notes after them.", "zero_of_the_shifts": "The blank only adds HfO₂ to HfO₂, which should shift nothing, yet its vacuum step lies 0.26 ± 0.05 V from that of the stack with no layer, for an unknown cause. So the zero of these shifts is unsure by about that much, and those from the blank were mostly more negative than the measured ones.", "threshold_shift_of_all_cells_V": {"mean": -0.807, "standard_error": 0.076, "cells": 126, "mean_from_the_stack_with_no_layer": -0.536}, "r2SCAN": {"vacuum_step_hafnia_less_silica_eV": 1.04, "slab_gap_eV": 3.585, "highest_filled_state_shares": {"Si": 0.0, "O": 0.95, "Hf": 0.05, "Ho": 0.0, "Tl": 0.0}, "lowest_empty_state_shares": {"Si": 0.23, "O": 0.68, "Hf": 0.0, "Ho": 0.04, "Tl": 0.04}, "threshold_shift_V": -2.818, "largest_force_left_eV_per_angstrom": 0.025, "dopants": {"Ho": {"effective_coordination_number": 4.7, "oxygen_bond_angstrom": 2.202, "share_of_its_oxygens_on_Si": 0.56, "share_of_its_oxygens_on_Hf": 0.5}, "Tl": {"effective_coordination_number": 3.51, "oxygen_bond_angstrom": 2.63, "share_of_its_oxygens_on_Si": 0.59, "share_of_its_oxygens_on_Hf": 0.47}}, "Si_O_Si_bridges": 42, "oxygens_on_one_Si": 12, "O_O_bonds": 0}, "structure_from_the_learned_potentials": {"cell_angstrom": [10.5, 10.5, 29.0], "elements": "Si O O Si O O O O O O O O O O Si O O O O Si O Si O Si O O O Si O O Si O Si Si O O O O O Si O O Si Si Si Si Si O O O O O O Si Si O O O Si Si Si Si O O O O O O Si Si O O O O O Hf O O Hf Hf O O O Hf Hf O Hf O Hf O O Hf O O O O O O O O O O Hf Hf O Hf O Hf Hf Hf O O Hf O O O O O O O O Hf O O O O O O Hf O O Hf O Hf Hf O Hf O Hf Hf Hf O O O O Ho O O O Ho Ho O Ho Tl O O Tl Tl O Tl", "tags": "0110000011001011011111110101001001100110111010111110011011000011000001101222211212122212221112222212212111211111211122111211212112221111222121221111111111111111", "positions_angstrom": [[5.218, 5.362, 7.919], [0.911, 6.465, 11.954], [8.202, 3.895, 9.149], [4.324, 3.213, 6.03], [1.137, 1.319, 5.846], [6.629, 0.207, 6.049], [0.399, 10.289, 8.0], [4.559, 6.758, 7.36], [2.921, 3.765, 9.908], [4.808, 9.854, 10.735], [2.836, 3.386, 5.388], [2.194, 7.564, 6.576], [0.701, 8.144, 9.956], [7.838, 1.337, 8.166], [1.583, 3.108, 9.304], [9.447, 6.13, 10.047], [4.456, 1.588, 6.159], [8.992, 9.388, 9.548], [5.35, 9.323, 13.234], [5.571, 4.506, 16.265], [5.189, 5.228, 9.527], [4.9, 9.352, 9.165], [5.369, 1.189, 12.325], [6.006, 2.665, 11.832], [0.028, 6.51, 5.428], [10.17, 0.015, 11.644], [10.154, 7.907, 7.581], [10.344, 7.141, 10.958], [5.563, 3.87, 5.154], [4.366, 4.037, 7.453], [10.384, 1.583, 11.208], [4.326, 9.26, 6.208], [7.028, 4.199, 5.856], [9.494, 4.856, 9.041], [9.284, 8.068, 11.788], [3.38, 8.829, 8.572], [7.637, 2.713, 6.064], [6.051, 8.291, 9.019], [1.447, 3.96, 14.372], [1.472, 2.885, 6.125], [3.379, 6.036, 11.195], [7.458, 10.034, 11.626], [5.885, 10.136, 11.954], [0.607, 7.782, 6.258], [2.47, 6.806, 12.331], [0.201, 0.11, 6.379], [8.93, 9.536, 11.181], [4.724, 3.788, 11.76], [4.263, 3.514, 15.973], [7.008, 3.175, 12.901], [0.058, 2.498, 12.52], [1.792, 2.91, 7.716], [9.182, 0.542, 6.068], [4.045, 4.715, 10.559], [7.846, 2.344, 9.457], [9.522, 5.233, 7.477], [6.454, 2.357, 10.283], [1.169, 1.79, 10.197], [10.381, 8.952, 8.813], [7.81, 1.194, 6.564], [5.103, 0.162, 6.6], [3.623, 8.076, 7.147], [0.347, 4.119, 9.493], [9.019, 1.863, 10.43], [5.194, 0.178, 8.208], [0.514, 9.245, 5.544], [6.644, 5.122, 7.151], [0.252, 3.848, 5.652], [9.777, 5.136, 5.89], [1.118, 2.497, 13.795], [3.0, 6.115, 13.713], [8.309, 4.967, 5.168], [8.762, 9.866, 18.275], [5.436, 8.43, 22.021], [5.437, 5.711, 21.837], [1.939, 6.965, 23.418], [1.938, 5.712, 21.837], [1.719, 4.7, 18.143], [8.909, 5.947, 19.716], [5.434, 1.71, 23.41], [7.225, 1.826, 19.932], [3.684, 0.417, 23.775], [3.708, 9.799, 20.185], [7.185, 9.547, 22.307], [0.186, 4.302, 22.324], [1.933, 3.185, 22.028], [3.765, 8.49, 18.303], [7.182, 2.857, 23.844], [8.933, 1.71, 23.412], [8.935, 3.188, 22.031], [5.386, 4.825, 17.89], [0.147, 3.319, 18.576], [8.981, 2.116, 18.112], [7.185, 8.111, 23.84], [1.929, 0.461, 21.823], [8.94, 5.716, 21.843], [8.932, 0.463, 21.824], [1.938, 8.432, 22.02], [7.192, 7.078, 20.108], [0.183, 2.856, 23.846], [5.434, 0.459, 21.822], [5.545, 2.145, 18.126], [3.685, 4.3, 22.317], [2.017, 0.67, 19.692], [3.691, 7.084, 19.841], [5.407, 5.966, 19.694], [3.687, 8.113, 23.839], [1.894, 6.038, 19.707], [7.304, 3.264, 18.404], [1.586, 0.332, 16.294], [7.135, 9.828, 20.245], [0.173, 4.532, 20.22], [5.436, 6.963, 23.419], [3.056, 10.416, 15.03], [5.582, 7.388, 18.199], [3.619, 1.836, 19.84], [7.182, 0.415, 23.779], [3.689, 5.668, 23.792], [3.719, 4.605, 20.106], [8.813, 7.356, 18.126], [0.402, 9.335, 16.588], [3.686, 9.548, 22.303], [7.108, 4.534, 20.048], [1.816, 7.563, 18.272], [7.187, 5.668, 23.797], [0.245, 1.84, 19.963], [8.937, 8.434, 22.029], [0.267, 9.799, 20.015], [8.944, 0.746, 19.704], [5.436, 3.184, 22.025], [0.194, 5.669, 23.8], [1.932, 1.71, 23.411], [9.024, 4.598, 18.206], [5.411, 0.749, 19.693], [7.168, 8.55, 18.695], [5.538, 9.892, 18.169], [0.187, 9.55, 22.305], [0.181, 0.415, 23.78], [8.939, 6.967, 23.425], [10.466, 8.541, 18.404], [7.185, 4.302, 22.322], [3.69, 7.993, 16.365], [3.683, 2.857, 23.84], [0.19, 8.113, 23.839], [5.405, 5.625, 15.099], [3.249, 10.474, 12.981], [2.77, 8.352, 12.605], [1.626, 1.989, 17.76], [0.09, 7.048, 19.953], [3.582, 4.011, 13.973], [3.575, 3.328, 18.25], [2.555, 10.172, 18.002], [4.461, 7.6, 14.573], [8.502, 4.321, 14.322], [2.59, 2.082, 13.138], [6.976, 3.702, 16.297], [1.096, 6.298, 15.977], [5.801, 0.836, 15.983], [0.616, 1.463, 14.907], [7.328, 7.993, 7.086]]}, "structure_after_r2SCAN": {"cell_angstrom": [10.5, 10.5, 29.0], "elements": "Si O O Si O O O O O O O O O O Si O O O O Si O Si O Si O O O Si O O Si O Si Si O O O O O Si O O Si Si Si Si Si O O O O O O Si Si O O O Si Si Si Si O O O O O O Si Si O O O O O Hf O O Hf Hf O O O Hf Hf O Hf O Hf O O Hf O O O O O O O O O O Hf Hf O Hf O Hf Hf Hf O O Hf O O O O O O O O Hf O O O O O O Hf O O Hf O Hf Hf O Hf O Hf Hf Hf O O O O Ho O O O Ho Ho O Ho Tl O O Tl Tl O Tl", "tags": "0110000011001011011111110101001001100110111010111110011011000011000001101222211212122212221112222212212111211111211122111211212112221111222121221111111111111111", "positions_angstrom": [[5.218, 5.362, 7.919], [0.913, 6.38, 11.886], [8.213, 3.878, 9.142], [4.324, 3.213, 6.03], [1.137, 1.319, 5.846], [6.629, 0.207, 6.049], [0.399, 10.289, 8.0], [4.559, 6.758, 7.36], [2.944, 3.7, 9.886], [4.829, 9.854, 10.718], [2.836, 3.386, 5.388], [2.194, 7.564, 6.576], [0.708, 8.134, 9.94], [7.838, 1.337, 8.166], [1.579, 3.093, 9.306], [9.427, 6.141, 10.012], [4.456, 1.588, 6.159], [8.981, 9.354, 9.533], [5.346, 9.228, 13.172], [5.585, 4.23, 16.094], [5.224, 5.183, 9.515], [4.9, 9.355, 9.163], [5.428, 1.166, 12.334], [6.034, 2.637, 11.794], [0.028, 6.51, 5.428], [10.188, -0.024, 11.591], [10.154, 7.907, 7.581], [10.352, 7.116, 10.936], [5.563, 3.87, 5.154], [4.366, 4.037, 7.453], [10.371, 1.547, 11.17], [4.326, 9.26, 6.208], [7.028, 4.199, 5.856], [9.498, 4.846, 9.044], [9.305, 8.039, 11.778], [3.38, 8.829, 8.572], [7.637, 2.713, 6.064], [6.046, 8.29, 8.975], [1.464, 3.708, 14.392], [1.472, 2.885, 6.125], [3.365, 6.009, 11.052], [7.471, 9.998, 11.616], [5.899, 10.11, 11.956], [0.607, 7.782, 6.258], [2.482, 6.705, 12.25], [0.201, 0.11, 6.379], [8.938, 9.503, 11.174], [4.728, 3.74, 11.737], [4.295, 3.229, 15.787], [7.121, 3.201, 12.736], [0.047, 2.471, 12.462], [1.792, 2.91, 7.716], [9.182, 0.542, 6.068], [4.064, 4.659, 10.532], [7.831, 2.335, 9.46], [9.522, 5.233, 7.477], [6.41, 2.324, 10.22], [1.129, 1.759, 10.129], [10.381, 8.952, 8.813], [7.81, 1.194, 6.564], [5.103, 0.162, 6.6], [3.623, 8.076, 7.147], [0.366, 4.136, 9.487], [8.99, 1.822, 10.421], [5.194, 0.178, 8.208], [0.514, 9.245, 5.544], [6.644, 5.122, 7.151], [0.252, 3.848, 5.652], [9.777, 5.136, 5.89], [1.124, 2.3, 13.71], [3.05, 5.938, 13.563], [8.309, 4.967, 5.168], [8.772, 9.561, 18.066], [5.44, 8.108, 21.803], [5.441, 5.389, 21.618], [1.943, 6.644, 23.2], [1.942, 5.39, 21.618], [1.746, 4.384, 17.946], [8.91, 5.642, 19.502], [5.438, 1.388, 23.192], [7.235, 1.523, 19.72], [3.688, 0.095, 23.556], [3.726, 9.486, 19.958], [7.189, 9.226, 22.089], [0.19, 3.981, 22.106], [1.937, 2.863, 21.81], [3.757, 8.188, 18.132], [7.186, 2.535, 23.626], [8.936, 1.388, 23.194], [8.939, 2.866, 21.813], [5.377, 4.523, 17.704], [0.158, 3.032, 18.352], [8.99, 1.806, 17.896], [7.188, 7.79, 23.622], [1.933, 0.14, 21.605], [8.943, 5.394, 21.625], [8.936, 0.141, 21.606], [1.941, 8.11, 21.802], [7.191, 6.778, 19.89], [0.187, 2.535, 23.628], [5.438, 0.137, 21.604], [5.554, 1.846, 17.917], [3.689, 3.978, 22.099], [2.014, 0.374, 19.509], [3.693, 6.78, 19.647], [5.404, 5.664, 19.498], [3.691, 7.792, 23.621], [1.898, 5.712, 19.5], [7.321, 2.956, 18.217], [1.571, 0.064, 16.155], [7.132, 9.523, 20.017], [0.173, 4.232, 19.996], [5.44, 6.642, 23.201], [3.135, 10.272, 14.981], [5.569, 7.086, 17.98], [3.621, 1.529, 19.61], [7.186, 0.094, 23.561], [3.693, 5.347, 23.573], [3.729, 4.294, 19.884], [8.815, 7.049, 17.909], [0.415, 9.014, 16.369], [3.69, 9.226, 22.085], [7.118, 4.23, 19.834], [1.824, 7.25, 18.08], [7.19, 5.347, 23.579], [0.26, 1.548, 19.737], [8.94, 8.113, 21.811], [0.259, 9.502, 19.811], [8.958, 0.443, 19.495], [5.44, 2.862, 21.807], [0.198, 5.347, 23.582], [1.936, 1.388, 23.193], [9.027, 4.294, 17.987], [5.417, 0.442, 19.483], [7.169, 8.236, 18.484], [5.529, 9.594, 17.942], [0.191, 9.228, 22.087], [0.185, 0.093, 23.562], [8.942, 6.645, 23.207], [10.46, 8.241, 18.219], [7.189, 3.98, 22.104], [3.621, 7.698, 16.143], [3.687, 2.536, 23.622], [0.194, 7.791, 23.621], [5.409, 5.388, 14.962], [3.26, 10.331, 12.968], [2.768, 8.242, 12.554], [1.641, 1.698, 17.529], [0.087, 6.748, 19.736], [3.532, 3.827, 13.899], [3.581, 3.028, 18.052], [2.498, 9.84, 17.831], [4.547, 7.365, 14.439], [8.538, 4.295, 14.317], [2.576, 1.924, 12.987], [6.994, 3.438, 16.102], [1.192, 6.379, 15.754], [5.895, 0.561, 15.84], [0.622, 1.136, 14.677], [7.35, 7.997, 7.088]]}, "notes_on_the_results": {"known_limit": "Where our DFT code holds a lanthanide's 4f shell in the core, it uses pslibrary's PAW files with an added f projector. That projector was set by agreement with VASP, so a repeat in VASP isn't wholly independent. "}, "run_times": ["melt and quench of 2 cells with the learned potential PET-MAD, 64 runs (160 atoms): 2,707 to 10,926 s each on 4 vCPUs (AMD EPYC, Intel Xeon).", "r²SCAN relaxation in our DFT code, 126 runs (160 atoms): 123 to 1,698 s each on 16 vCPUs (AMD EPYC, Intel Xeon).", "HSE06 single point in our DFT code, 4 runs (160 atoms): 469 to 783 s each on 16 vCPUs (AMD EPYC, Intel Xeon)."]}